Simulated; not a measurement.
{"property": "core-level binding energies and their shifts (XPS)", "surface": "Si(100)-(2×1), with one OH and one H on each dimer, and every OH on the same side of the row", "species": "What this step leaves on the surface.", "step": "Later ligand exchange, on Si(100)-(2×1), with one OH and one H on each dimer, and every OH on the same side of the row: first SiH₂Cl₂ binds at O–H and loses Cl as HCl; and in this step the grafted group loses Cl as HCl to another O–H", "equation": "O–H* + O–SiH₂Cl* → (O)₂SiH₂* + HCl", "notation": "A star marks what is bound to the surface. The atoms before a grafted atom count the surface's hydrogens that its ligands have taken, and it may be bonded to more.", "molecules": ["SiH₂Cl₂, dichlorosilane (DCS)", "HCl, hydrogen chloride"], "structure_from": "r²SCAN+rVV10 in our DFT code relaxed it, after a search with a learned potential. In that functional the step's energy is +0.54 eV, where a negative one is downhill. That doesn't show that the step occurs, and the product may have lower forms.", "series": ["Core levels after a step on several surfaces: first SiH₂Cl₂ binds at X–H and loses Cl as HCl; and in this step the grafted group loses Cl as HCl to another X–H, changing the surface", "Core levels after a step on Si(100)-(2×1), with one OH and one H on each dimer, and every OH on the same side of the row: first SiH₂L₂ binds at O–H and loses L as HL; and in this step the grafted group loses L as HL to another O–H, changing the ligand L", "Core levels after a step on Si(100)-(2×1), with one OH and one H on each dimer, and every OH on the same side of the row: first a precursor of Si binds at O–H and loses Cl as HCl; and in this step the grafted group loses Cl as HCl to another O–H, changing the rest of the precursor", "Core levels after a step on Si(100)-(2×1), with one OH and one H on each dimer, and every OH on the same side of the row: SiH₂Cl₂ loses one Cl after another, the first as it arrives from the gas, changing the number of ligands already lost"], "slab": "The slab was cut from the bulk crystal, with 7 atomic layers and an H-capped back. The lowest 2 layers and their H are held. The best arrangements from annealing with the learned potential PET-MAD-S were at most 0.01 eV lower in DFT. Here its cell has 57 Si, 4 O and 24 H in all, on 1.18 nm², which makes 0.85 of the added species per nm². The clean face is metastable, as a rearranged form of a slab of 84 atoms lies about 0.8 eV lower in r²SCAN+rVV10.", "definition": "A binding energy is the energy that takes one electron out of that atom's core shell, with the other electrons relaxed and the nuclei held, as in the main line of an X-ray photoelectron spectrum (XPS). It counts from the clean face's vacuum level, with the substrate's own lines held where they are on the clean face, as spectra are aligned in practice. A measured spectrum counts from the sample's Fermi level, and so lies several eV lower, so it's the distances between the lines here, the substrate's included, that compare with one. A shift is this line less the other, so that a positive one is a higher binding energy. Its initial-state part is the change in the depth of the shell's Kohn–Sham level without a hole, and its final-state part is the rest, which is negative where the hole is better screened. Satellites, multiplets and vibrations are left out.", "method": "Plane-wave PAW DFT in VASP 6.6.1, in r²SCAN, HSE06 and PBEsol, all on that one structure, with a cutoff of 450 eV, real-space projectors, Gaussian smearing of 0.05 eV, a shifted 2×2 mesh, and the Coulomb kernel cut off across the vacuum. The PAW files are Si_GW, O and H. Each energy is the difference of two self-consistent total energies, with and without the hole (ΔSCF). The hole is spherical and has no spin, and the rest of the core is frozen. The runs have no spin. The electron leaves the slab. Our own classical correction turns the thin slab, with a hole in every cell, into a thick solid with one hole. It treats the hole as a charge in a layered dielectric (after Komsa and Pasquarello, Phys. Rev. Lett. 110, 095505, 2013), whose permittivity is the slab's own answer to a field in r²SCAN. With a hole the bands' fillings are held, with few or no empty bands, so VASP's warnings of too few bands and of their order are expected. The energy is minimised until a step gains under 3 meV, or for at most 16 steps (twice, if those still gain over 30), in PBEsol from the ground state's orbitals, and then in each other functional from the last one's. That aims at the state which grows out of the ground state, though where the hole pulls an empty level down, electrons can drift into it. HSE06 took one point of that mesh, plus r²SCAN's change from there to the whole mesh. Charges are Bader's, from critic2, and count the hole's own. They're only a rough guide to a shift, since a hole makes its atom's basin swell, and the border between two atoms of one element moves easily. So a species' gain of Bader electrons overstates what the hole draws from the slab, most of all where its atom is bonded to the surface. A bond here is a distance within about 0.4 Å of the sum of two covalent radii. For H that is 0.3 Å, so a line's fragment may be named without an H that bridges to the surface.", "scale": "The calculation gives only differences, so each functional is made to match one measured line of each element, which no shift depends on: Si 2p3/2 at 107.1 eV in SiH4 gas (our estimate from the 107.3 eV that Ozaki et al., 2016 give for Si 2p, which we take for the doublet's centre); O 1s at 539.9 eV in H2O gas (as given by Ozaki et al., 2016).", "known_errors": "Our lab check was on bare and ended faces of Si, Ge, diamond and SiC, small organic molecules on Si and Ge, and bare III–V faces. r²SCAN missed 31 measured shifts between two lines of one element in one sample by 0.12 eV on average, or 25% of their mean size (HSE06 by 0.12 eV and PBEsol by 0.14 eV), and by 0.6 at most, and had the right sign in 24 of the 25 of 0.2 eV or more. It missed 6 distances between lines of unlike elements by 0.17 eV on average, or 0.06% (HSE06 by 0.16 eV and PBEsol by 0.24 eV), and by 0.3 at most. In a change of those from one species or surface to another it missed by 0.23 eV, or 25% of the changes' mean size. That met our own marks. It had no case like this one, with such a species on this sort of substrate, so these values' errors may be larger. On the molecules by which we chose the PAW files, r²SCAN's shifts differed on average from those of all-electron PySCF, whose whole core relaxes, by 0.18 eV for Si (7%; 6 molecules; 0.11 eV in the final-state part alone) and 0.03 eV for O (2%; 8 molecules; 0.05 eV in the final-state part alone). In tests on a few insulators and semiconductors, a line moved by 0.03 eV on average and 0.16 at most with the holes twice as far apart, at the same coverage (21 holes, in PBEsol); by 0.03 eV on average and 0.10 at most with a thicker slab (9 holes, in PBEsol); by 0.01 eV on average and 0.08 at most with a finer k-mesh (15 holes, in PBEsol); by 0.03 eV on average and 0.13 at most with a cutoff of 600 eV and exact projectors (9 holes, in r²SCAN). No shift of a surface species from a free molecule was checked against measurements, and such a one also has the error of the face's vacuum level. The lines are for this coverage, and include the field of the species in the other cells. In three PBEsol tests outside metals, a quarter of the coverage moved a line by 0.14 to 0.37 eV, or 14 to 27% of the species' change to the vacuum level. A line also depends on its structure: bonds 0.02 Å shorter moved one molecule's Hf 4f by 0.22 eV.", "substrate": {"about": "Its own lines are of a hole on one atom near the clean slab's middle, which is only 6 Å under its outermost atoms, moved by their initial-state shifts to the mean of that element's atoms there.", "binding_energy_eV": {"Si 2p3/2": {"r²SCAN": 103.57, "HSE06": 103.68, "PBEsol": 103.71}}, "standard_deviation_of_those_atoms'_levels_in_r²SCAN_eV": {"Si": 0.15}, "electronic_permittivity_in_the_slab's_middle_in_r²SCAN": 11.2, "change_of_the_vacuum_level_from_the_clean_face's_in_r²SCAN_eV": 0.18}, "lines": [{"line": "Si 2p3/2", "atom": "Si1", "which_is": "Si in SiH2, bonded to 2 H, and to 2 O of the surface", "atoms_like_it_with_itself": 1, "bond_lengths_ang": {"H": [1.48, 1.48], "surface O": [1.64, 1.65]}, "height_over_the_clean_face's_outermost_heavy_atom_ang": 0.8, "binding_energy_eV": {"r²SCAN": 106.4, "HSE06": 106.43, "PBEsol": 106.25}, "shifts": [{"from": "the substrate's own line", "eV": {"r²SCAN": 2.83, "HSE06": 2.74, "PBEsol": 2.54}, "initial-state_part_in_r²SCAN_eV": 0.82, "final-state_part_in_r²SCAN_eV": 2.01}, {"from": "free SiH2Cl2's Si bonded to 2 H and 2 Cl", "eV": {"r²SCAN": -2.45, "HSE06": -2.46, "PBEsol": -2.48}, "initial-state_part_in_r²SCAN_eV": -1.14, "final-state_part_in_r²SCAN_eV": -1.31}], "in_r²SCAN": {"bader_charge_without_and_with_the_hole_e": [2.93, 2.67], "species'_gain_of_bader_electrons_with_the_hole": 0.45, "correction_for_the_hole's_images_already_included_eV": 2.86}}, {"line": "O 1s", "atom": "O2", "which_is": "surface O bonded to Si, and to Si of the species", "atoms_like_it_with_itself": 2, "bond_lengths_ang": {"Si": [1.66], "species Si": [1.64]}, "height_over_the_clean_face's_outermost_heavy_atom_ang": -0.1, "binding_energy_eV": {"r²SCAN": 536.03, "HSE06": 535.98, "PBEsol": 536.04}, "in_r²SCAN": {"bader_charge_without_and_with_the_hole_e": [-1.64, -0.95], "correction_for_the_hole's_images_already_included_eV": 2.64}}], "agreement_of_the_functionals": {"shifts_whose_sign_they_agree_on": 2, "shifts_whose_sign_they_disagree_on": 0, "their_mean_span": "0.16 eV, or 6% of the shifts' mean size"}, "clean_face's_top_atoms'_binding_energies_in_r²SCAN_eV": ["O bonded to H and Si, 0.0 Å deep: 536.60", "Si bonded to O and 3 Si, 1.5 Å deep: 104.55", "Si bonded to H and 3 Si, 1.5 Å deep: 103.77", "Si bonded to 4 Si, 2.8 Å deep: 103.48"], "structure": {"about": "In Å, with z along the outward normal. The atoms with lines are numbered, and the rest of the species and the slab's nearest atoms follow.", "cell_ang": [[10.872, 0.0, 0.0], [0.0, 10.872, 0.0], [0.0, 0.0, 23.0]], "atoms": ["Si1 0.00 0.00 0.00", "O2 1.03 0.91 -0.90", "H 0.81 -0.81 0.94", "H -0.92 0.91 0.70", "O -0.92 -1.04 -0.89", "Si 1.75 0.80 -2.39", "Si -0.78 -1.74 -2.40", "Si 0.08 -0.06 -3.79", "Si 3.54 -0.83 -2.38", "Si 2.73 2.68 -3.47", "H 3.87 -1.22 -0.97"]}, "run_times": ["the ground state of a slab in VASP, in PBEsol and then r²SCAN, with its answer to a field (85 atoms): 507 s on 16 vCPUs (AMD EPYC).", "the ground state of a slab in VASP, in PBEsol and then r²SCAN and then HSE06 (85 atoms): 714 s on 16 vCPUs (AMD EPYC).", "a core hole of a slab in VASP, in PBEsol and then r²SCAN, 2 runs (85 atoms): 204 to 348 s each on 16 vCPUs (AMD EPYC, Intel Xeon).", "a core hole of a slab in VASP, in PBEsol and then r²SCAN and then HSE06, 2 runs (85 atoms): 353 to 473 s each on 16 vCPUs (AMD EPYC)."]}